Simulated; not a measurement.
{"formula": "Ni2PtTe6", "space_group": "C2/m", "property": "Bader charges", "method": {"name": "r²SCAN+rVV10, with Bader's analysis of the density", "program": "our DFT code", "known_error": "In our tests on over 100 crystals, our DFT code's and VASP's mean charges of an element differed by 0.01 e in the median, and by about 0.3 e at most, in perchlorates, where our DFT code's match a calculation with all the electrons."}, "notes": ["Sites are numbered by element in the order of the structure's list, and are given only where an element's atoms differ by 0.05 e or more.", "A Bader charge is not an oxidation state: in a salt it's usually smaller, and in an alloy it also counts how the atoms share the space.", "Our own script averages the atoms' charges, and gives any maximum of the density on a bond between two like atoms of a non-metal or metalloid to those atoms.", "Electrons between the atoms, as in an electride, count as an atom's unless the density has a maximum there.", "The values leave out spin–orbit coupling."], "values": {"mean_charges_e": {"Ni": 0.08, "Pt": -0.46, "Te": 0.05}, "charges_of_unlike_sites_e": {"Te1": -0.04, "Te2": 0.05, "Te3": 0.14}, "mean_basin_volumes_Å3": {"Ni": 12.7, "Pt": 20.7, "Te": 27.5}}, "structure": {"cell": {"a": 12.595, "b": 3.919, "c": 8.579, "beta": 95.18}, "sites": [["Ni", "4i", 0.3303, 0, 0.6664], ["Pt", "2a", 0, 0, 0], ["Te", "4i", 0.1418, 0, 0.5222], ["Te", "4i", 0.1998, 0, 0.1428], ["Te", "4i", 0.4759, 0, 0.2067]], "relaxed_in": "r²SCAN+rVV10", "starting_structure": "a calculated one from the Alexandria database"}, "ground_state": {"method": "r²SCAN+rVV10", "program": "our DFT code", "energy_above_hull_meV_per_atom": 6, "magnetic_order": "none"}, "run_times": {"this_property": ["Our DFT code, r²SCAN+rVV10 single point with Bader charges (9 atoms, 480 k-points): 22 s on 16 vCPUs (AMD EPYC)."]}}